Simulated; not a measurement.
{"formula": "LaScPd5Si2", "space_group": "P4/mmm", "property": "electric field gradients and quadrupole couplings", "method": {"name": "r²SCAN", "program": "our DFT code", "known_error": "In our tests on 74 crystals, 83 quadrupole couplings of various elements lay typically 10% from the measured ones, and within 25% four times in five, though small ones can be far off."}, "notes": ["The gradients are for atoms at rest. Vzz is the tensor's principal value of largest size. A coupling is the size of eQVzz/h, for the isotope's tabulated quadrupole moment Q (Stone, IAEA, INDC(NDS)-0833, 2021). A site's number counts its element's sites in the structure's order."], "caution": "Some of these results are doubtful; see the notes after them.", "structure": {"cell": {"a": 4.145, "c": 9.046}, "sites": [["La", "1a", 0, 0, 0], ["Sc", "1b", 0, 0, 0.5], ["Pd", "1c", 0.5, 0.5, 0], ["Pd", "4i", 0, 0.5, 0.2424], ["Si", "2h", 0.5, 0.5, 0.3743]], "relaxed_in": "r²SCAN", "starting_structure": "a calculated one from the Alexandria database"}, "values": {"sites": {"La": {"Vzz_1e21_V_per_m2": -0.9, "asymmetry": 0.0, "isotope": "139La", "quadrupole_coupling_size_MHz": 4.5, "highest_NQR_line_MHz": 0.964}, "Sc": {"Vzz_1e21_V_per_m2": -1.01, "asymmetry": 0.0, "Vzz_axis": "along c", "isotope": "45Sc", "quadrupole_coupling_size_MHz": 5.38, "highest_NQR_line_MHz": 1.15}, "Pd1": {"Vzz_1e21_V_per_m2": -10.8, "asymmetry": 0.0, "isotope": "105Pd", "quadrupole_coupling_size_MHz": 172, "highest_NQR_line_MHz": 51.5}, "Pd2": {"Vzz_1e21_V_per_m2": 4.31, "asymmetry": 0.82, "isotope": "105Pd", "quadrupole_coupling_size_MHz": 68.7, "highest_NQR_line_MHz": 18.7}, "Si": {"Vzz_1e21_V_per_m2": 0.14, "asymmetry": 0.0}}}, "ground_state": {"method": "r²SCAN", "program": "our DFT code", "energy_above_hull_meV_per_atom": 96, "magnetic_order": "none"}, "notes_on_the_results": {"notes": ["The gradient at Pd1 and Pd2 is what is left of large parts that cancel. In our repeats of gradients over 0.3 × 10²¹ V/m² that passed our other checks, our DFT code's and VASP's sizes differed by over a quarter at 3 of 36 sites of Pd and 12 of 55 of Pt.", "At La, Pd1, Pd2 and Si, a coarser mesh of k-points may change the gradient by up to a quarter, or by 0.04 × 10²¹ V/m² where it is small.", "Where the asymmetry is near 1, Vzz's sign and axis say little."]}, "run_times": {"this_property": ["Our DFT code, r²SCAN single point with electric field gradients (9 atoms, 2,560 k-points): 23 s on 16 vCPUs (Intel Xeon).", "Our DFT code, r²SCAN single point with electric field gradients (9 atoms, 1,210 k-points): 20 s on 4 vCPUs (AMD EPYC).", "Together these used 7.5 vCPU-minutes."]}}